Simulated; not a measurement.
{"title": "First ligand exchange, on hydroxylated α-Al₂O₃(0001), with 15.3 bridging OH per nm²: Sb(OEt)₃ binds at O–H and loses OEt as EtOH", "sort": "first ligand exchange", "process": "Steps of this sort occur in a precursor's half-cycle of atomic layer deposition. These molecules and this surface are one of many combinations that were calculated for comparison, and need not be a working process.", "equation": "O–H* + Sb(OEt)₃ → O–Sb(OEt)₂* + EtOH", "notation": "A star marks what is bound to the surface. OEt is ethoxo.", "surface": "hydroxylated α-Al₂O₃(0001), with 15.3 bridging OH per nm²", "molecules": ["Sb(OEt)₃, triethoxoantimony", "EtOH, ethanol"], "series": [{"series": "on several surfaces: Sb(OEt)₃ binds at X–H and loses OEt as EtOH", "what_changes": "the surface", "here": "hydroxylated α-Al₂O₃(0001), with 15.3 bridging OH per nm²"}, {"series": "on hydroxylated α-Al₂O₃(0001), with 15.3 bridging OH per nm²: M(OEt)₃ binds at O–H and loses OEt as EtOH", "what_changes": "the central atom M", "here": "Sb"}, {"series": "on hydroxylated α-Al₂O₃(0001), with 15.3 bridging OH per nm²: SbL₃ binds at O–H and loses L as HL", "what_changes": "the ligand L", "here": "OEt"}], "method": {"slab": "The slab was cut from the bulk crystal, with 4 Al–O₃–Al layers, of which the lowest is held. Each outer Al was replaced by three H. Its back is bare and relaxed. The cell has r²SCAN+rVV10's own lattice constants. For this record DFT relaxed all but the 35 held atoms of the slab's 154 (Al₄₉H₂₁O₈₄), in a periodic cell of 12.58 by 12.58 Å at 120° (1.37 nm²) that is 27.5 Å high.", "dft": "Plane-wave PAW DFT in our DFT code, with a cutoff of 540 eV (around which the plane waves fade out), the Γ point alone, Gaussian smearing of 0.01 eV and a dipole correction. Each gas is one molecule in a box, at the same cutoff. Structures were converged on r²SCAN+rVV10's own forces, to 0.03 eV/Å unless a doubt says otherwise, by our optimiser, in which a learned potential only chooses the next point. Each energy is then a single point with a search for lower electronic states, magnetic ones included. The values in HSE06-D3(BJ), rev-vdW-DF2, RPBE and ωB97M-V are such single points on r²SCAN+rVV10's structures, and not those methods' own minima or saddles. RPBE has no dispersion term, so can put a state that dispersion binds, as it does a large adsorbed molecule, far too high.", "search": "Paths were searched with the potential PET-MAD (PET-MAD-S 1.6, learned from r²SCAN without spin), with D3(BJ) added. From 28 choices of reacting atoms it relaxed 257 poses with the bonds half made, tried to climb from 51 of them to saddles, and drove the bonds from 20 other starts, and found 34 paths, repeats included. The choices were of these sorts: at an OH bonded to two Al, with that group's own hydrogen; at an OH bonded to two Al, with the proton of a neighbour, an OH bonded to two Al; at an OH bonded to two Al, with that group's own hydrogen, from a start that also touches an OH bonded to two Al. A second learned potential made 192 further searches for saddles and relaxed 200 poses of the adsorbed gas. The path that is given began as the second potential's proposal. 8 of the lowest paths were then tried in DFT. Each saddle has a negative curvature in DFT, and was followed down on both sides. A lower path, or another reaction altogether, may exist. Any barrier between the gas and the path's start wasn't searched for in DFT.", "zero_point_terms": "They are harmonic, from the vibrations of 15 atoms at and around the reacting bonds, with all the others held. Each is for r²SCAN+rVV10's own states, and needn't suit a method whose value is between others. None is given for a value whose free molecule isn't wholly among those atoms.", "warnings": "The optimiser's points go through the program's interface for dynamics, which can warn of a trajectory's energy whenever the search jumps to an unrelated structure. A real change of electronic state at a given structure shows against its single point, and is then listed as a doubt."}, "known_errors": ["This sort of step missed our check against measurements. Against 4 measured apparent activation energies, of silanes with silica's OH and of water with Al–CH₃, with zero-point terms added, r²SCAN+rVV10 was off by 0.27 eV on average (31% of their mean size), and too low in 2. On the same structures the error was 0.26 eV (30%) in HSE06-D3(BJ), 0.28 eV (33%) in rev-vdW-DF2, 0.48 eV (56%) in RPBE. Of 5 differences over 0.3 eV between those cases, r²SCAN+rVV10 had the right sign in 3, and was off by 0.45 eV (55%) on average. One reference was measured in supercritical CO₂, and one is our slope through two measured rates. No barrier of a metal precursor, or on a nitride, was checked. As a rough test of energies, one molecule's ligand exchanges in r²SCAN+rVV10 released this share of a whole cycle's measured heat, which includes the film's condensation: 72% for Al₂O₃.", "In 97 random steps of this kind, searched with one potential, a second search with twice the tries found a path more than 0.1 eV lower, or one with no barrier, in 16, where barriers averaged 0.9 eV. Three slower ones hadn't ended, and neither search can find a mechanism that wasn't among its routes.", "On our structures, mostly of non-metals, VASP's single points repeated 133 of r²SCAN+rVV10's barriers to 0.008 eV on average (1% of their mean size), and 159 reaction energies to 0.012 eV (1%). A finer k-mesh moved such values by under 0.01 eV on average (under 1%), and by 0.17 eV at most.", "Energies are electronic ones, extrapolated to no smearing, with no zero-point, thermal or entropy terms and no spin–orbit coupling. They hold for this slab and coverage, and the slab's size wasn't varied for this case."], "reacting_bonds": {"site_and_mechanism": "at an OH bonded to two Al, with the proton of a neighbour, an OH bonded to two Al", "bonds_to_form": ["H144–O166", "Sb155–O128"], "bonds_to_break": ["O124–H144"], "pairs_that_the_search_drew_together": ["H151–O124"], "bonds_free_to_break_or_stay": ["Sb155–O166", "O128–H151"]}, "outcome": "Two saddles were found on the path.", "values": [{"quantity": "barrier", "definition": "The energy of saddle 1 less that of the adsorbed complex. It's the path's largest rise from a minimum to a later saddle. The path itself starts 0.12 eV above the latter, and no barrier between those two was calculated. In rev-vdW-DF2 and RPBE, another of the path's saddles or minima gives a larger value, which is the one given.", "eV": {"r²SCAN+rVV10": 0.81, "HSE06-D3(BJ)": 0.85, "rev-vdW-DF2": 0.74, "RPBE": 0.86, "ωB97M-V": 0.91}, "agreement": "The slab's 4 methods with dispersion span 0.17 eV, or 21% of r²SCAN+rVV10's value.", "zero_point_term_to_add_eV": {"r²SCAN+rVV10": -0.1}}, {"quantity": "saddle's energy from the gas", "definition": "The energy of saddle 1 less that of the reactants apart. It's negative where the saddle lies below the gas's level. In rev-vdW-DF2 and RPBE, another of the path's saddles or minima gives a larger value, which is the one given.", "eV": {"r²SCAN+rVV10": -0.59, "HSE06-D3(BJ)": -0.71, "rev-vdW-DF2": -0.53, "RPBE": 1.03, "ωB97M-V": -0.49}, "agreement": "The slab's 4 methods with dispersion agree on the sign, and span 0.22 eV, or 37% of r²SCAN+rVV10's value. RPBE, without dispersion, has the opposite sign to r²SCAN+rVV10."}, {"quantity": "reverse barrier", "definition": "The energy of saddle 1 less that of the path's end. It's the largest such rise on the way back from the path's end. In rev-vdW-DF2 and RPBE, another of the path's saddles or minima gives a larger value, which is the one given.", "eV": {"r²SCAN+rVV10": 0.03, "HSE06-D3(BJ)": 0.03, "rev-vdW-DF2": 0.0, "RPBE": 0.01, "ωB97M-V": 0.05}, "agreement": "The slab's 4 methods with dispersion span 0.05 eV.", "zero_point_term_to_add_eV": {"r²SCAN+rVV10": -0.06}}, {"quantity": "largest rise", "definition": "Each method's own largest rise from one state to a later one, between the reactants and the products, among the states that it calculated. In r²SCAN+rVV10 it's from the adsorbed complex to the products apart.", "eV": {"r²SCAN+rVV10": 0.81, "HSE06-D3(BJ)": 0.85, "rev-vdW-DF2": 0.78, "RPBE": 1.03, "ωB97M-V": 0.91}, "agreement": "The slab's 4 methods with dispersion span 0.13 eV, or 16% of r²SCAN+rVV10's value."}, {"quantity": "adsorption energy", "definition": "The energy of the adsorbed complex less that of the reactants apart. It's negative where the gas binds, before it reacts. Places near the reacting sites were searched, and DFT also began from the lowest pose of a separate search over the whole face.", "eV": {"r²SCAN+rVV10": -1.4, "HSE06-D3(BJ)": -1.56, "rev-vdW-DF2": -1.26, "RPBE": 0.17, "ωB97M-V": -1.4}, "agreement": "The slab's 4 methods with dispersion agree on the sign, and span 0.30 eV, or 21% of r²SCAN+rVV10's value. RPBE, without dispersion, has the opposite sign to r²SCAN+rVV10."}, {"quantity": "reaction energy", "definition": "The energy of the products apart less that of the reactants apart. It's negative where the step releases energy. The surface after was relaxed from this path's end, and may not be in its lowest form.", "eV": {"r²SCAN+rVV10": -0.59, "HSE06-D3(BJ)": -0.82, "rev-vdW-DF2": -0.49, "RPBE": 0.42, "ωB97M-V": -0.64}, "agreement": "The slab's 4 methods with dispersion agree on the sign, and span 0.33 eV, or 56% of r²SCAN+rVV10's value. RPBE, without dispersion, has the opposite sign to r²SCAN+rVV10."}, {"quantity": "reaction energy to the lowest product found", "definition": "The same equation's energy, to the lowest product of a separate search over sites and conformers, which a learned potential proposed and DFT relaxed. No path to that product was calculated. This case's series take this value. Its route or site, before it relaxed: at an OH bonded to two Al, with that group's own hydrogen. In it O114 is bonded to Al110, Al100 and Sb155; Sb155 is bonded to O114, O166, O174 and Al100.", "eV": {"r²SCAN+rVV10": -0.97, "HSE06-D3(BJ)": -1.22, "rev-vdW-DF2": -0.89, "RPBE": 0.15, "ωB97M-V": -1.03}, "agreement": "The slab's 4 methods with dispersion agree on the sign, and span 0.33 eV, or 34% of r²SCAN+rVV10's value. RPBE, without dispersion, has the opposite sign to r²SCAN+rVV10."}, {"quantity": "reaction energy before anything leaves", "definition": "The energy of the path's end less that of the reactants apart.", "eV": {"r²SCAN+rVV10": -0.62, "HSE06-D3(BJ)": -0.73, "rev-vdW-DF2": -0.53, "RPBE": 1.02, "ωB97M-V": -0.54}, "agreement": "The slab's 4 methods with dispersion agree on the sign, and span 0.20 eV, or 32% of r²SCAN+rVV10's value. RPBE, without dispersion, has the opposite sign to r²SCAN+rVV10."}, {"quantity": "desorption energy of what leaves", "definition": "The energy of the products apart less that of the path's end. It includes the surface's relaxation afterwards, and no barrier to it was searched for.", "eV": {"r²SCAN+rVV10": 0.03, "HSE06-D3(BJ)": -0.09, "rev-vdW-DF2": 0.04, "RPBE": -0.6, "ωB97M-V": -0.1}, "agreement": "The slab's 4 methods with dispersion disagree on the sign, and span 0.14 eV."}], "rate_constants": {"about": "log₁₀ of rates in s⁻¹ over one saddle at one site, by harmonic transition-state theory. Each takes its method's energies, and r²SCAN+rVV10's quantum vibrations of the atoms that the zero-point terms cover, with those under 50 cm⁻¹ raised to that. The spread is that of the methods with dispersion. It isn't the whole error, since tunnelling, other paths, anharmonic motion and the other atoms' entropy are left out. None is given where a barrier is too low for the theory, or from a molecule that the method binds by under 3kT. They haven't been checked against measurements, and aren't rates of growth or etching.", "tables": [{"of": "From the adsorbed complex over saddle 1. The molecule can desorb instead, so this doesn't rank gases by how readily they react. In rev-vdW-DF2 and RPBE another saddle or minimum gives a larger rise, so there the step is probably slower.", "rates": [{"celsius": 100, "log10_per_second": {"r²SCAN+rVV10": 3.0, "HSE06-D3(BJ)": 2.4, "rev-vdW-DF2": 4.4, "RPBE": null, "ωB97M-V": 1.6}, "spread_in_decades": 2.8}, {"celsius": 200, "log10_per_second": {"r²SCAN+rVV10": 5.0, "HSE06-D3(BJ)": 4.5, "rev-vdW-DF2": 6.1, "RPBE": null, "ωB97M-V": 3.9}, "spread_in_decades": 2.2}, {"celsius": 300, "log10_per_second": {"r²SCAN+rVV10": 6.3, "HSE06-D3(BJ)": 5.9, "rev-vdW-DF2": 7.2, "RPBE": null, "ωB97M-V": 5.4}, "spread_in_decades": 1.8}, {"celsius": 400, "log10_per_second": {"r²SCAN+rVV10": 7.2, "HSE06-D3(BJ)": 6.9, "rev-vdW-DF2": 8.0, "RPBE": null, "ωB97M-V": 6.4}, "spread_in_decades": 1.6}]}]}, "states": {"about": "All of these are r²SCAN+rVV10's, unless a key names another method. An atom's number is its place in the cell, and a bonded neighbour is any atom within about 1.3 times the sum of the covalent radii, which at a saddle can be a mere contact. Energies count from the surface before the step, with any arriving gas far away. An imaginary wavenumber is from DFT's curvature along a direction that the optimiser's model gave, so its size is a lower limit. Stiff vibrations are the harmonic ones above 1300 cm⁻¹, of the atoms around the reacting bonds alone. A slab's gap and edges are those of the whole thin slab at its k-points, surface states and underside included, so they aren't the material's own. Where a molecule has no bound empty level, its LUMO is a state of its box. The dipole is the whole cell's, and is positive where its positive end is on top.", "in_order": [{"state": "the surface before the step", "is": "a minimum", "lengths_Å": {"O124–H144": 0.96, "H151–O124": 2.08, "O128–H151": 0.97}, "stiff_vibrations_per_cm": [3613, 3894], "bonded_neighbours_Å": {"O124": "H144 0.96, Al110 1.82, Al103 1.93", "O128": "H151 0.97, Al109 1.82, Al100 1.93", "H144": "O124 0.96", "H151": "O128 0.97"}, "bader_charges_e": {"O124": -1.44, "O128": -1.5, "H144": 0.57, "H151": 0.62}, "gap_eV": {"r²SCAN+rVV10": 5.0, "HSE06-D3(BJ)": 5.69}, "band_edges_from_the_vacuum_eV": {"r²SCAN+rVV10": {"highest_filled": -5.57, "lowest_empty": -0.57}, "HSE06-D3(BJ)": {"highest_filled": -6.32, "lowest_empty": -0.63}}, "dipole_e_Å": 0.84}, {"state": "the arriving gas", "is": "a molecule of SbC₆H₁₅O₃", "lengths_Å": {"Sb155–O166": 1.94}, "stiff_vibrations_per_cm": [1385, 1493, 3006, 3047], "bonded_neighbours_Å": {"Sb155": "O166 1.94, O158 1.96, O174 1.97", "O166": "C165 1.43, Sb155 1.94"}, "bader_charges_e": {"Sb155": 1.89, "O166": -1.19}, "homo_lumo_gap_eV": {"r²SCAN+rVV10": 5.15, "HSE06-D3(BJ)": 6.0}}, {"state": "the adsorbed complex", "is": "a minimum off the path, the lowest that was found with the gas whole, which may lie at another site", "energy_eV": -1.4, "lengths_Å": {"Sb155–O166": 2.01, "Sb155–O127": 2.56, "O166–H147": 1.79}, "stiff_vibrations_per_cm": [1387, 1510, 2990, 3061, 3608, 3893], "bonded_neighbours_Å": {"O127": "H150 0.98, Al108 1.87, Al99 1.97, Sb155 2.56", "H147": "O120 0.97", "Sb155": "O158 1.98, O174 2.00, O166 2.01, O127 2.56", "O166": "C165 1.43, Sb155 2.01"}, "bader_charges_e": {"O127": -1.47, "H147": 0.61, "Sb155": 1.94, "O166": -1.21, "sum over the atoms from the gas": 0.0}, "gap_eV": {"r²SCAN+rVV10": 4.62, "HSE06-D3(BJ)": 5.65}, "dipole_e_Å": 0.71, "other_bonds_since_the_reactants": "O127–Sb155 formed"}, {"state": "the path's start", "is": "a minimum", "energy_eV": -1.28, "lengths_Å": {"H144–O166": 1.85, "Sb155–O128": 2.52, "O124–H144": 0.96, "H151–O124": 2.15, "Sb155–O166": 1.99, "O128–H151": 0.98}, "stiff_vibrations_per_cm": [1379, 1510, 2983, 3040, 3510, 3682], "bonded_neighbours_Å": {"O124": "H144 0.96, Al110 1.79, Al103 1.88", "O128": "H151 0.98, Al109 1.86, Al100 2.03, Sb155 2.52", "H144": "O124 0.96", "H151": "O128 0.98", "Sb155": "O174 1.98, O166 1.99, O158 2.00, O128 2.52", "O166": "C165 1.43, Sb155 1.99"}, "bader_charges_e": {"O124": -1.51, "O128": -1.46, "H144": 0.63, "H151": 0.62, "Sb155": 1.93, "O166": -1.21, "sum over the atoms from the gas": -0.01}, "gap_eV": {"r²SCAN+rVV10": 4.3, "HSE06-D3(BJ)": 5.32}, "dipole_e_Å": 0.92}, {"state": "saddle 1", "is": "a saddle", "energy_eV": -0.59, "lengths_Å": {"H144–O166": 1.57, "Sb155–O128": 2.28, "O124–H144": 1.01, "H151–O124": 1.1, "Sb155–O166": 2.02, "O128–H151": 1.46}, "angles_deg": {"O124–H144–O166": 150, "Sb155–O166–H144": 116, "O166–Sb155–O128": 87, "H151–O128–Sb155": 100}, "imaginary_wavenumber_per_cm": 244, "stiff_vibrations_per_cm": [1379, 1497, 1624, 1832, 2991, 3011, 3048], "bonded_neighbours_Å": {"O124": "H144 1.01, H151 1.10, Al110 1.89, Al103 2.10", "O128": "Al109 1.84, Al100 1.96, Sb155 2.28", "H144": "O124 1.01", "H151": "O124 1.10", "Sb155": "O174 1.99, O166 2.02, O158 2.05, O128 2.28", "O166": "C165 1.42, Sb155 2.02"}, "bader_charges_e": {"O124": -1.43, "O128": -1.53, "H144": 0.66, "H151": 0.64, "Sb155": 1.92, "O166": -1.21}, "gap_eV": {"r²SCAN+rVV10": 4.25, "HSE06-D3(BJ)": 5.09}, "dipole_e_Å": 0.57}, {"state": "intermediate 1", "is": "a minimum", "energy_eV": -0.61, "lengths_Å": {"H144–O166": 1.34, "Sb155–O128": 2.16, "O124–H144": 1.09, "H151–O124": 1.0, "Sb155–O166": 2.06, "O128–H151": 1.89}}, {"state": "saddle 2", "is": "a saddle", "energy_eV": -0.61, "lengths_Å": {"H144–O166": 1.27, "Sb155–O128": 2.15, "O124–H144": 1.13, "H151–O124": 0.99, "Sb155–O166": 2.08, "O128–H151": 1.95}, "angles_deg": {"O124–H144–O166": 163, "Sb155–O166–H144": 116, "O166–Sb155–O128": 88, "H151–O128–Sb155": 100}, "imaginary_wavenumber_per_cm": 45, "stiff_vibrations_per_cm": [1323, 1407, 1493, 1853, 3007, 3077, 3328], "bonded_neighbours_Å": {"O124": "H151 0.99, H144 1.13, Al110 1.89, Al103 2.03", "O128": "Al109 1.82, Al100 1.94, Sb155 2.15", "H144": "O124 1.13", "H151": "O124 0.99", "Sb155": "O174 1.99, O158 2.07, O166 2.08, O128 2.15, Al109 3.34", "O166": "C165 1.43, Sb155 2.08"}, "bader_charges_e": {"O124": -1.42, "O128": -1.54, "H144": 0.66, "H151": 0.64, "Sb155": 1.93, "O166": -1.21}, "gap_eV": {"r²SCAN+rVV10": 4.01, "HSE06-D3(BJ)": 4.85}, "dipole_e_Å": 0.55}, {"state": "the path's end", "is": "a minimum", "energy_eV": -0.62, "lengths_Å": {"H144–O166": 1.09, "Sb155–O128": 2.1, "O124–H144": 1.33, "H151–O124": 0.98, "Sb155–O166": 2.13, "O128–H151": 2.08}, "stiff_vibrations_per_cm": [1373, 1486, 1669, 1792, 3025, 3106, 3492], "bonded_neighbours_Å": {"O124": "H151 0.98, Al110 1.87, Al103 1.98", "O128": "Al109 1.82, Al100 1.96, Sb155 2.10", "H144": "O166 1.09", "H151": "O124 0.98", "Sb155": "O174 1.98, O158 2.08, O128 2.10, O166 2.13, Al109 3.30", "O166": "H144 1.09, C165 1.44, Sb155 2.13"}, "bader_charges_e": {"O124": -1.44, "O128": -1.53, "H144": 0.66, "H151": 0.63, "Sb155": 1.94, "O166": -1.21}, "gap_eV": {"r²SCAN+rVV10": 3.85, "HSE06-D3(BJ)": 4.71}, "dipole_e_Å": 0.65}, {"state": "the surface after the step", "is": "a minimum", "lengths_Å": {"Sb155–O128": 1.94, "H151–O124": 0.97, "O128–H151": 2.26}, "stiff_vibrations_per_cm": [3721], "bonded_neighbours_Å": {"O124": "H151 0.97, Al110 1.80, Al103 1.88", "O128": "Al109 1.84, Al100 1.98, Sb155 1.94", "H151": "O124 0.97", "Sb155": "O128 1.94, O158 1.96, O174 2.00, Al109 3.14"}, "bader_charges_e": {"O124": -1.49, "O128": -1.47, "H151": 0.62, "Sb155": 1.91}, "gap_eV": {"r²SCAN+rVV10": 4.61, "HSE06-D3(BJ)": 5.59}, "band_edges_from_the_vacuum_eV": {"r²SCAN+rVV10": {"highest_filled": -5.65, "lowest_empty": -1.04}, "HSE06-D3(BJ)": {"highest_filled": -6.37, "lowest_empty": -0.78}}, "dipole_e_Å": 0.77}, {"state": "the leaving gas", "is": "a molecule of C₂H₆O", "lengths_Å": {"H144–O166": 0.96}, "stiff_vibrations_per_cm": [1435, 1520, 2971, 2996, 3828], "bonded_neighbours_Å": {"H144": "O166 0.96", "O166": "H144 0.96, C165 1.43"}, "bader_charges_e": {"H144": 0.56, "O166": -1.11}, "homo_lumo_gap_eV": {"r²SCAN+rVV10": 6.35, "HSE06-D3(BJ)": 6.97}}]}, "structures": {"about": "Positions in Å of the reacting groups and the atoms that hold them, with the vacuum along +z. The slab is periodic in its plane, so two bonded atoms may be printed a cell apart. The minima and saddles are r²SCAN+rVV10's.", "the path's start": "Al100 1.77 5.20 11.37; Al103 5.39 8.30 11.41; Al109 3.58 3.11 11.71; Al110 2.68 7.79 11.74; O124 4.22 7.37 12.55; O128 3.23 4.65 12.68; H144 4.42 7.00 13.42; H151 4.00 5.24 12.57; Sb155 3.26 4.35 15.18; C156 2.88 3.13 18.99; C157 3.83 3.82 18.03; O158 3.12 4.67 17.16; H159 2.30 3.86 19.55; H160 2.18 2.49 18.44; H161 3.43 2.50 19.70; H162 4.56 4.41 18.59; H163 4.41 3.06 17.48; C164 6.62 6.36 15.90; C165 5.13 6.62 15.97; O166 4.45 5.92 14.92; H167 7.14 6.91 16.69; H168 7.00 6.68 14.93; H169 6.83 5.29 16.03; H170 4.72 6.33 16.94; H171 4.92 7.69 15.83; C172 1.49 7.46 16.07; C173 0.86 6.10 15.91; O174 1.55 5.31 14.93; H175 1.60 7.97 15.11; H176 2.48 7.38 16.53; H177 0.87 8.09 16.73; H178 0.83 5.57 16.86; H179 -0.16 6.19 15.53", "saddle 1": "Al100 1.77 5.19 11.42; Al103 5.41 8.28 11.34; Al109 3.58 3.22 11.76; Al110 2.62 7.80 11.70; O124 4.16 7.11 12.55; O128 3.23 4.78 12.66; H144 4.29 7.12 13.55; H151 3.95 6.04 12.47; Sb155 3.45 4.52 14.91; C156 3.27 2.98 18.69; C157 4.10 3.81 17.72; O158 3.27 4.64 16.95; H159 2.69 3.64 19.33; H160 2.58 2.33 18.15; H161 3.92 2.36 19.32; H162 4.83 4.42 18.27; H163 4.69 3.13 17.08; C164 6.45 6.33 15.89; C165 5.03 6.85 16.01; O166 4.20 6.40 14.94; H167 7.08 6.72 16.69; H168 6.88 6.63 14.93; H169 6.46 5.23 15.96; H170 4.59 6.56 16.96; H171 5.03 7.95 15.96; C172 1.14 7.07 16.33; C173 0.79 5.65 15.94; O174 1.58 5.20 14.84; H175 1.07 7.74 15.46; H176 2.15 7.12 16.73; H177 0.45 7.43 17.10; H178 0.92 4.98 16.79; H179 -0.25 5.59 15.60", "saddle 2": "Al100 1.78 5.17 11.44; Al103 5.42 8.31 11.35; Al109 3.57 3.18 11.76; Al110 2.63 7.79 11.70; O124 4.21 7.22 12.56; O128 3.17 4.69 12.70; H144 4.22 7.03 13.68; H151 4.27 6.25 12.34; Sb155 3.44 4.52 14.83; C156 3.56 3.21 18.69; C157 4.27 4.06 17.65; O158 3.34 4.78 16.88; H159 2.94 3.84 19.33; H160 2.91 2.48 18.21; H161 4.28 2.68 19.32; H162 4.96 4.75 18.15; H163 4.90 3.40 17.02; C164 6.32 6.51 15.81; C165 4.90 7.04 15.86; O166 4.09 6.49 14.81; H167 6.92 6.96 16.61; H168 6.78 6.75 14.85; H169 6.33 5.43 15.96; H170 4.43 6.82 16.81; H171 4.89 8.13 15.71; C172 0.98 6.98 16.29; C173 0.76 5.52 15.97; O174 1.54 5.12 14.84; H175 0.79 7.60 15.41; H176 2.00 7.15 16.62; H177 0.30 7.30 17.09; H178 1.01 4.90 16.84; H179 -0.28 5.34 15.69", "the path's end": "Al100 1.77 5.17 11.44; Al103 5.41 8.31 11.36; Al109 3.57 3.17 11.76; Al110 2.65 7.78 11.71; O124 4.23 7.26 12.56; O128 3.16 4.66 12.73; H144 4.16 6.95 13.85; H151 4.36 6.32 12.35; Sb155 3.41 4.44 14.80; C156 3.56 3.21 18.67; C157 4.28 4.04 17.62; O158 3.37 4.78 16.85; H159 2.95 3.85 19.31; H160 2.89 2.49 18.19; H161 4.26 2.66 19.29; H162 4.99 4.72 18.12; H163 4.89 3.37 16.99; C164 6.26 6.56 15.77; C165 4.84 7.07 15.84; O166 4.01 6.49 14.82; H167 6.86 7.02 16.56; H168 6.70 6.80 14.80; H169 6.28 5.48 15.93; H170 4.37 6.84 16.80; H171 4.80 8.15 15.68; C172 0.86 6.82 16.35; C173 0.73 5.35 16.00; O174 1.51 5.03 14.86; H175 0.60 7.44 15.48; H176 1.88 7.05 16.65; H177 0.19 7.08 17.17; H178 1.02 4.74 16.85; H179 -0.31 5.12 15.73"}, "run_times": ["search for the step's paths with the learned potential PET-MAD and D3(BJ) (179 atoms): 7,706 s on 16 vCPUs (Intel Xeon).", "first guesses at the step's saddles with the learned potential PET-MAD and D3(BJ) (179 atoms): 761 s on 16 vCPUs (AMD EPYC).", "searches for saddles and their ends with a learned potential, and not DFT, 3 runs (179 atoms): 33 to 235 s each on one shared H100.", "turning groups about their bonds, with no energies: 3 s on 4 vCPUs (AMD EPYC).", "relaxations with a learned potential, and not DFT, 2 runs (170 to 179 atoms): 47 to 57 s each on one shared H100.", "checks of the proposed structures with the learned potential PET-MAD and D3(BJ), 2 runs (179 atoms): 89 to 1,214 s each on 8 vCPUs (AMD EPYC, Intel Xeon).", "r²SCAN+rVV10 relaxation in our DFT code, with the learned potential PET-MAD choosing the steps, 11 runs (154 to 179 atoms): 34 to 272 s each on 16 vCPUs (AMD EPYC, AMD EPYC 9755, Intel Xeon).", "r²SCAN+rVV10 single point in our DFT code, with a search for lower electronic states, 16 runs (154 to 179 atoms): 51 to 242 s each on 16 vCPUs (AMD EPYC, AMD EPYC 9755, Intel Xeon, Intel Xeon 6975P-C).", "r²SCAN+rVV10 relaxation of a molecule in our DFT code, with the learned potential PET-MAD choosing the steps (25 atoms): 63 s on 16 vCPUs (Intel Xeon).", "r²SCAN+rVV10 single point of a molecule in our DFT code, with a search for lower electronic states (25 atoms): 55 s on 16 vCPUs (Intel Xeon Platinum 8488C).", "r²SCAN+rVV10 search for saddles and their ends in our DFT code, with the learned potential PET-MAD choosing the steps, 3 runs (179 atoms): 456 to 2,076 s each on 16 vCPUs (AMD EPYC, Intel Xeon).", "search for the lowest product with the learned potential PET-MAD and D3(BJ) (179 atoms): 618 s on 16 vCPUs (Intel Xeon).", "relaxations with the learned potential PET-MAD and D3(BJ) (170 atoms): 265 s on 16 vCPUs (Intel Xeon).", "r²SCAN+rVV10 relaxation of a molecule in our DFT code, with the learned potential PET-MAD choosing the steps, 2 runs (9 atoms): 20 to 45 s each on 8 vCPUs (AMD EPYC, Intel Xeon).", "r²SCAN+rVV10 single point of a molecule in our DFT code, with a search for lower electronic states, 2 runs (9 atoms): 29 to 36 s each on 8 vCPUs (AMD EPYC, Intel Xeon).", "rev-vdW-DF2 single point in our DFT code, with a search for lower electronic states, 2 runs (154 to 170 atoms): 34 to 65 s each on 16 vCPUs (AMD EPYC).", "RPBE single point in our DFT code, with a search for lower electronic states, 2 runs (154 to 170 atoms): 23 to 212 s each on 16 vCPUs (AMD EPYC, Intel Xeon).", "HSE06-D3(BJ) single point in our DFT code, with a search for lower electronic states (170 atoms): 22 s on one H100.", "ωB97M-V single point in our DFT code, with a search for lower electronic states (170 atoms): 27 s on one H100.", "rev-vdW-DF2 single point of a molecule in our DFT code, with a search for lower electronic states (25 atoms): 34 s on 16 vCPUs (Intel Xeon).", "RPBE single point of a molecule in our DFT code, with a search for lower electronic states (25 atoms): 28 s on 16 vCPUs (Intel Xeon).", "HSE06-D3(BJ) single point of a molecule in our DFT code, with a search for lower electronic states (25 atoms): 14 s on one H100.", "ωB97M-V single point of a molecule in our DFT code, with a search for lower electronic states (25 atoms): 19 s on one H100.", "rev-vdW-DF2 single point of a molecule in our DFT code, with a search for lower electronic states (9 atoms): 29 s on 8 vCPUs (AMD EPYC).", "RPBE single point of a molecule in our DFT code, with a search for lower electronic states (9 atoms): 14 s on 8 vCPUs (AMD EPYC).", "HSE06-D3(BJ) single point of a molecule in our DFT code, with a search for lower electronic states (9 atoms): 32 s on 8 vCPUs (AMD EPYC).", "ωB97M-V single point of a molecule in our DFT code, with a search for lower electronic states (9 atoms): 80 s on 8 vCPUs (AMD EPYC).", "HSE06-D3(BJ) single point in our DFT code, with a search for lower electronic states (154 atoms): 17 s on one H200.", "ωB97M-V single point in our DFT code, with a search for lower electronic states (154 atoms): 31 s on one H200.", "rev-vdW-DF2 single points on 6 structures in our DFT code, with a search for lower electronic states (179 atoms): 723 s on 16 vCPUs (AMD EPYC 9755).", "RPBE single points on 6 structures in our DFT code, with a search for lower electronic states (179 atoms): 393 s on 16 vCPUs (AMD EPYC 9755).", "HSE06-D3(BJ) single points on 6 structures in our DFT code, with a search for lower electronic states (179 atoms): 2,968 s on 16 vCPUs (AMD EPYC 9755).", "ωB97M-V single points on 6 structures in our DFT code, with a search for lower electronic states (179 atoms): 7,666 s on 16 vCPUs (AMD EPYC 9755).", "r²SCAN+rVV10 force constants by finite differences in our DFT code, 8 runs (25 to 179 atoms): 237 to 2,558 s each on 16 vCPUs (AMD EPYC, AMD EPYC 9755, Intel Xeon, Intel Xeon 6975P-C).", "r²SCAN+rVV10 force constants by finite differences in our DFT code (9 atoms): 129 s on 8 vCPUs (AMD EPYC).", "search for paths from the adsorbed complex with the learned potential PET-MAD and D3(BJ) (179 atoms): 5,223 s on 8 vCPUs (AMD EPYC 9755).", "r²SCAN+rVV10 search for a saddle in our DFT code, with the learned potential PET-MAD choosing the steps (179 atoms): 230 s on 16 vCPUs (AMD EPYC 9755)."]}